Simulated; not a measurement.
{"formula": "Rb2UO2Cl4", "space_group": "C2/m", "property": "electric field gradients and quadrupole couplings", "method": {"name": "r²SCAN+rVV10", "program": "dft", "known_error": "In our tests on 74 crystals, 83 quadrupole couplings of various elements lay typically 10% from the measured ones, and within 25% four times in five, though small ones can be far off."}, "notes": ["The gradients are for atoms at rest. Vzz is the tensor's principal value of largest size. A coupling is the size of eQVzz/h, for the isotope's tabulated quadrupole moment Q (Stone, IAEA, INDC(NDS)-0833, 2021). The gradients are calculated with harder PAW data than usual, which can change the gradients at elements other than U by about a tenth.", "Spin–orbit coupling is left out, which can move the gradients at and beside U. In our tests it moved some heavy elements' by next to nothing, and Bi's in Bi₂Se₃ by over half.", "The remaining notes are on the crystal's structure and ground state.", "Where empty 5f levels set the gap, that in r²SCAN+rVV10 can be far narrower than a hybrid functional's, and we haven't tested it against measurement.", "With spin–orbit coupling a gap in r²SCAN+rVV10 is usually too narrow, so it needn't be nearer the real one than the gap without."], "caution": "Some of these results are doubtful; see the notes after them.", "values": {"sites": {"Rb": {"Vzz_1e21_V_per_m2": 1.82, "asymmetry": 0.64, "isotope": "87Rb", "quadrupole_coupling_size_MHz": 5.88, "highest_NQR_line_MHz": 3.13}, "U": {"Vzz_1e21_V_per_m2": 72.2, "asymmetry": 0.16, "Vzz_axis": "towards a neighbouring O"}, "O": {"Vzz_1e21_V_per_m2": 0.44, "asymmetry": 0.9, "isotope": "17O", "quadrupole_coupling_size_MHz": 0.27, "highest_NQR_line_MHz": 0.073}, "Cl": {"Vzz_1e21_V_per_m2": -6.02, "asymmetry": 0.68, "isotope": "35Cl", "quadrupole_coupling_size_MHz": 11.9, "highest_NQR_line_MHz": 6.39}}}, "structure": {"cell": {"a": 11.343, "b": 7.479, "c": 5.557, "beta": 100.81}, "sites": [["Rb", "4i", 0.3344, 0, 0.681], ["U", "2a", 0, 0, 0], ["O", "4i", 0.1239, 0, 0.2501], ["Cl", "8j", 0.1058, 0.2597, 0.7892]], "relaxed_in": "r²SCAN+rVV10", "starting_structure": "a calculated one, made by putting other elements into a structure from the Materials Project or the Crystallography Open Database and relaxing it with the learned potential PET-OMat"}, "ground_state": {"method": "r²SCAN+rVV10", "program": "dft", "energy_above_hull_meV_per_atom": 0, "magnetic_order": "none"}, "notes_on_the_results": {"notes": ["Where the asymmetry is near 1, Vzz's sign and axis say little."]}, "run_times": {"this_property": ["r²SCAN+rVV10 single point with electric field gradients (9 atoms, 192 k-points, 800 eV cutoff): 25 s on 16 vCPUs (Intel Xeon)."]}}